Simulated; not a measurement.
{"formula": "Rb2YScTe4", "space_group": "P2/m", "property": "point defect", "of": {"defect": "Zr on Sc's site"}, "method": {"name": "r²SCAN+rVV10 supercell at one k-point, searched from several starting structures in PBEsol, corrected for its size, and set against HSE06's band edges", "program": "VASP 6.6.1, with our DFT code for the band edges and the permittivity, and pydefect 0.10.1 for the correction"}, "notes": ["Charges from +1 to −3 were calculated, in a supercell of 48 atoms whose images lie 9.8 Å apart. There, at one mean-value k-point, away from Γ, VASP relaxed 19 defect structures with PBEsol, and then, with r²SCAN+rVV10, the best at each charge that the defect held. A relaxation stops, often at its first step in the second functional, once it is predicted to gain under 4 meV more in the first or 8 meV in the second, and that gain is counted. One that runs out of steps may have up to 50 meV left. The size correction (after Kumagai and Oba) uses a static permittivity of 7.7 to 15.2 by axis.", "Where Zr has a partly filled d or f shell, its levels are less sure, since r²SCAN misplaces such a shell.", "The remaining notes are on the crystal's structure and ground state.", "The gap in r²SCAN+rVV10 is typically 20 to 30% too narrow, by our tests.", "With spin–orbit coupling a gap in r²SCAN+rVV10 is usually too narrow, so it needn't be nearer the real one than the gap without."], "caution": "Some of these results are doubtful; see the notes after them.", "values": {"host_band_gap_eV": 1.76, "stable_charges": [1, 0, -1], "transition_levels": [{"charges": "+1/0", "above_valence_band_eV": 1.15, "below_conduction_band_eV": 0.62}, {"charges": "0/-1", "above_valence_band_eV": 1.68, "below_conduction_band_eV": 0.08}], "formation_energy_with_fermi_level_at_valence_band_top_eV": {"+1": -0.85, "0": 0.3, "-1": 1.98}, "formation_energy_with_fermi_level_in_mid_gap_eV": 0.03, "growth_for_these_energies": {"favours_the_defect": "most", "chemical_potentials_from_elements_at_0_K_eV": {"Zr": -0.81, "Sc": -1.97}, "in_equilibrium_with": ["the phases into which the crystal would decompose, in its place", "solid RbScTe₂ (structure by analogy)", "solid Rb₄ZrTe₄ from Alexandria", "solid RbZr₆Te₈ (structure by analogy)", "solid Rb₂ZrTe₃ from the Materials Project"]}, "unpaired_electrons": {"+1": 0, "0": 1, "-1": 2}, "capture_of_a_carrier": {"charge_before": 0, "captures": "hole", "zero_phonon_line_eV": 1.14, "relaxation_energy_eV": 0.25, "mean_phonon_energy_meV": 19, "huang_rhys_factor": 13.0, "classical_barrier_to_nonradiative_capture_eV": 0.82, "emission_peak_if_radiative_eV": 0.9, "emission_width_at_300_K_eV": 0.27}}, "structure": {"cell": {"a": 7.622, "b": 4.396, "c": 8.789, "beta": 106.77}, "sites": [["Rb", "1a", 0, 0, 0], ["Rb", "1e", 0.5, 0.5, 0], ["Y", "1f", 0, 0.5, 0.5], ["Sc", "1g", 0.5, 0, 0.5], ["Te", "2m", 0.2433, 0, 0.6993], ["Te", "2n", 0.2786, 0.5, 0.306]], "relaxed_in": "r²SCAN+rVV10", "starting_structure": "a calculated one from the Alexandria database"}, "ground_state": {"method": "r²SCAN+rVV10", "program": "our DFT code", "energy_above_hull_meV_per_atom": 8, "magnetic_order": "none"}, "notes_on_the_results": {"notes": ["Aligned by the mean electrostatic potential, HSE06's valence-band top lies 0.20 eV below r²SCAN+rVV10's, and its conduction-band bottom 0.25 eV above r²SCAN+rVV10's, whose gap is 1.31 eV with the supercell's settings. These values leave out spin–orbit coupling, which narrows the ground state's gap by 0.29 eV. Unless it is said below, a deep level stays put while those edges move, so its depth changes by that edge's shift.", "At a charge of +1, it has 6 Te at 2.95 Å, where Sc had 6 Te at 2.98 Å. At a charge of 0, with one unpaired electron and 77% of the atoms' spin on one Zr, it has 6 Te at 3.01 Å, where Sc had 6 Te at 2.98 Å. At a charge of −1, with two unpaired electrons and 60% of the atoms' spin on one Zr, it has 6 Te at 3.02 to 3.05 Å, where Sc had 6 Te at 2.98 Å.", "These energies put the crystal 8 meV per atom above its competing phases of other formulas, which is within the functional's error, so it is taken as level with them, which narrows the chemical potentials' range or fixes them.", "At a charge of 0 the defect can capture a hole from the valence-band top, which frees 1.14 eV. The atoms then move, by 1.9 amu^½ Å in mass-weighted distance, and give 0.25 eV to phonons, so the emission peaks at 0.90 eV. Of that relaxation, 0.12 eV is the correction for the cell's size, mostly for the ions' polarisation beyond it. The motion and its forces are only those within the cell. By the forces that set off that motion, the phonons' mean energy is 19 meV, and so the Huang–Rhys factor is 13. That makes the band 0.16 eV wide at half its height in the cold, and 0.27 eV at 300 K. The two states' parabolas cross 0.82 eV up, which is the classical barrier to capture without light. Any error in HSE06's gap passes into these energies. Stiff modes rule the phonons' mean energy, so the Huang–Rhys factor is a lower bound. In our tests in GaN, this method's emission peaks were 0.15 to 0.9 eV too low.", "With the Fermi level at the valence-band top, the formation energy is 7.50 eV at a charge of −3. By these runs that charge is never stable, and in a larger cell the defect may not keep it.", "With the Fermi level less than 0.85 eV above the valence-band top its energy is below zero, so it would form until it had pushed the Fermi level back.", "The level (0/−1) lies inside r²SCAN's own conduction band, and would leave the gap if it moved with that edge to HSE06's. The level (0/−1) lies so near the conduction-band bottom that the charge −1 may not be stable. Each charge's spin was chosen at a k-point that splits degenerate levels, and in PBEsol unless another came close there, so a higher one may be the true one. Only the nearest neighbours are listed, so longer bonds may be left out."], "on_the_method": {"known_error": "Twenty donors' levels were 0.15 eV from measured ones on average, but the seven deeper than 0.1 eV were 0.4 off and the worst 1.4; formation energies were 0.5 eV off for Schottky and Frenkel pairs, nearly all in halides, and a like calculation of neutral oxygen vacancies was 0.8 eV off."}}, "run_times": {"this_property": ["Our DFT code, r²SCAN single point, 2 runs (8 atoms): 12 s (36 k-points) and 16 s (140 k-points) on 4 vCPUs (Intel Xeon).", "Our DFT code, r²SCAN single point with band energies (8 atoms, 36 k-points, bands at 96 k-points): 5 s on 16 vCPUs (AMD EPYC).", "Our DFT code, r²SCAN single point with band energies, 2 runs (8 atoms): 12 s (36 k-points, bands at 21 k-points) and 15 s (72 k-points, bands at 4 k-points) on 4 vCPUs (Intel Xeon).", "Our DFT code, HSE06 single point with band energies (8 atoms, 48 k-points, bands at 2 k-points): 2.4 min on 16 vCPUs (Intel Xeon).", "Our DFT code, r²SCAN DFPT Γ-point phonons, permittivity and Born charges with their ground state (8 atoms, 80 k-points, further k-points of its own for the field's response): 43 s on 16 vCPUs (AMD EPYC).", "pydefect, finite-size charge corrections, 29 runs: 2 to 7 s each on 4 vCPUs (AMD EPYC), summing to 1.8 min.", "Its runs, timed or not, include those on the perfect crystal, and any on an element, but not those behind its hull of competing phases."]}}